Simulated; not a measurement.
{"material": "amorphous Ta₀.₆Nb₀.₄O₂.₅ on Si₃Ge", "family": "amorphous insulators on silicon, germanium and other cubic channels", "design": {"channel": "Si3Ge", "host": "Ta", "guest": "Nb", "share": 0.4, "nitrogen": 0}, "what": "one periodic stack of amorphous Ta₀.₆Nb₀.₄O₂.₅ and Si₃Ge(001), with two interfaces", "formula": "Nb13Ta19Ge24O96Si64", "method": "A stack is periodic, with two abrupt interfaces on Si₃Ge(001), and has no native oxide, interlayer, hydrogen or fixed charge. The insulator has just enough extra anions to take the electrons of the faces' cut bonds. The channel is an unstrained, ordered cell of eight atoms, and not a random alloy. The insulator was melted and quenched between the faces by the learned potential PET-MAD, with every mass set to 25 u, under restraints that keep the channel whole, its back bonds free of anions, the anions apart and the film unpolarised. Then r²SCAN relaxed it for up to about eight steps at one k-point, with the channel's inner planes held, and lined up the two sides by the potentials at their atoms. The insulator's edges are medians over 6 cells of the glass alone, which PET-MAD quenched and r²SCAN relaxed. They are from PBE0 with 1/ε∞ of exact exchange, in one snapshot of PET-MAD's zero-point and 300 K vibrations. The channel's edges are HSE06's at r²SCAN's lattice, with the valence edge raised as spin–orbit coupling raises r²SCAN's. The code is our DFT code, but for the channel's lattice and spin–orbit shift and the glass's ε∞, which are VASP's.", "check_against_measurements": {"summary": "This method failed its check, against internal photoemission from one group on 12 channels and photoemission from seven groups on silicon. Between channels, a change in the insulator's conduction edge over the channel's valence edge was 0.68 eV off (root mean square), where 0.5 was allowed and predicting no change gives 0.70. A change of insulator was 0.69 eV off for electrons, against 0.64, and 0.87 for holes, against 0.92. Without silica, both were about twice as far off as predicting no change. Against internal photoemission, the conduction edges of insulators other than silica lay 0.5 eV too low on silicon, on average, and 0.5 eV too high on germanium. Barriers for holes were 0.7 eV too high on average, and Al₂O₃'s and HfO₂'s on silicon 0.9 to 2.3 eV too high. Nine of the alloy channels weren't compared, SiGe among them. The channel's gap, which the barrier for electrons subtracts, is unchecked, as are the density, the permittivity and the bonds.", "properties": {}}, "caveats": ["The potential feels no long-range field, and it sets where the ions near the interface end up, and so the interface's dipole. Melting eight pairs again in r²SCAN moved their mean barriers by up to 0.7 eV, and the standard errors leave that out.", "A stack has a gap if r²SCAN gives it over 0.3 eV at its one k-point. The others are averaged in, and the mean is unsound if they are the majority.", "By our own rule, a cell is partly crystallised if its cations' strongest Bragg peak is over half a perfect crystal's. Glassy ones have 0.15 to 0.4 of it, and some lie between.", "The hybrid's gaps of these glasses can miss those of real films by about 2 eV either way. Silica's is 9.9 eV against a measured 8.9 (Afanas'ev and Stesmans, 2000)."], "against_photoemission": "This very pair wasn't compared. In the check's Ta₂O₅ on Si, the barrier for holes is 0.53 eV above one group's measured value. This design may miss by another amount.", "this_stack": {"electron_barrier_ev": 0.629, "hole_barrier_ev": 3.887, "r2scan_gap_at_one_k_point_ev": 0.545}, "mean_of_all_stacks": {"electron_barrier_ev": 0.557, "hole_barrier_ev": 3.958, "percent_with_a_gap": 70.0}, "partly_crystallised": false, "strongest_bragg_peak_of_the_cations": 0.377, "mean_atom_of_the_channel_faces": {"bonds_to_insulator_anions": 2.125, "bonds_to_insulator_cations": 0.0, "bonds_along_the_face": 0.0, "share_with_under_four_bonds": 0.0}, "largest_force_left_ev_angstrom": 0.419, "quench_ps": 13.8, "structure_from_learned_potential": {"lattice_angstrom": [[10.99, 0.0, 0.0], [0.0, 10.99, 0.0], [0.0, 0.0, 36.525]], "sites_fractional": [["Si", 0.02, 0.0336, 0.3688], ["Si", 0.2257, 0.2245, 0.3679], ["Si", 0.9821, 0.4794, 0.3824], ["Si", 0.2743, 0.7679, 0.3762], ["Si", 0.4685, 0.9796, 0.3738], ["Si", 0.7793, 0.2713, 0.3795], ["Si", 0.5256, 0.5259, 0.3828], ["Si", 0.7364, 0.7293, 0.3837], ["Ge", 0.1166, 0.3803, 0.3388], ["Si", 0.3758, 0.1225, 0.3349], ["Ge", 0.1228, 0.869, 0.3395], ["Si", 0.3879, 0.6289, 0.341], ["Ge", 0.6249, 0.376, 0.344], ["Si", 0.8761, 0.1401, 0.3359], ["Ge", 0.626, 0.8681, 0.343], ["Si", 0.8764, 0.625, 0.3438], ["Si", 0.0009, 0.2561, 0.2987], ["Ge", 0.2473, 0.9954, 0.2994], ["Si", 0.9958, 0.7454, 0.3025], ["Ge", 0.2551, 0.5049, 0.3028], ["Si", 0.5038, 0.2533, 0.3019], ["Ge", 0.7488, 0.0004, 0.3026], ["Si", 0.5034, 0.7508, 0.3012], ["Ge", 0.7516, 0.5012, 0.3031], ["Si", 0.1236, 0.1264, 0.2633], ["Si", 0.3764, 0.3736, 0.2633], ["Si", 0.1236, 0.6264, 0.2633], ["Si", 0.3764, 0.8736, 0.2633], ["Si", 0.6236, 0.1264, 0.2633], ["Si", 0.8764, 0.3736, 0.2633], ["Si", 0.6236, 0.6264, 0.2633], ["Si", 0.8764, 0.8736, 0.2633], ["Si", 0.9986, 0.0014, 0.2265], ["Si", 0.2514, 0.2486, 0.2265], ["Si", 0.9986, 0.5014, 0.2265], ["Si", 0.2514, 0.7486, 0.2265], ["Si", 0.4986, 0.0014, 0.2265], ["Si", 0.7514, 0.2486, 0.2265], ["Si", 0.4986, 0.5014, 0.2265], ["Si", 0.7514, 0.7486, 0.2265], ["Ge", 0.1236, 0.3736, 0.1889], ["Si", 0.3764, 0.1264, 0.1889], ["Ge", 0.1236, 0.8736, 0.1889], ["Si", 0.3764, 0.6264, 0.1889], ["Ge", 0.6236, 0.3736, 0.1889], ["Si", 0.8764, 0.1264, 0.1889], ["Ge", 0.6236, 0.8736, 0.1889], ["Si", 0.8764, 0.6264, 0.1889], ["Si", 0.9986, 0.2486, 0.1504], ["Ge", 0.2514, 0.0014, 0.1504], ["Si", 0.9986, 0.7486, 0.1504], ["Ge", 0.2514, 0.5014, 0.1504], ["Si", 0.4986, 0.2486, 0.1504], ["Ge", 0.7514, 0.0014, 0.1504], ["Si", 0.4986, 0.7486, 0.1504], ["Ge", 0.7514, 0.5014, 0.1504], ["Si", 0.1236, 0.1264, 0.1128], ["Si", 0.3764, 0.3736, 0.1128], ["Si", 0.1236, 0.6264, 0.1128], ["Si", 0.3764, 0.8736, 0.1128], ["Si", 0.6236, 0.1264, 0.1128], ["Si", 0.8764, 0.3736, 0.1128], ["Si", 0.6236, 0.6264, 0.1128], ["Si", 0.8764, 0.8736, 0.1128], ["Si", 0.9962, 0.0009, 0.0771], ["Si", 0.2522, 0.2494, 0.0759], ["Si", 0.0023, 0.5025, 0.0729], ["Si", 0.2468, 0.7501, 0.0747], ["Si", 0.4954, 0.0005, 0.076], ["Si", 0.7467, 0.2566, 0.0763], ["Si", 0.5038, 0.4962, 0.0773], ["Si", 0.7536, 0.7526, 0.0732], ["Ge", 0.1322, 0.3702, 0.0352], ["Si", 0.3685, 0.1204, 0.0383], ["Ge", 0.0903, 0.8525, 0.0389], ["Si", 0.3837, 0.6196, 0.0405], ["Ge", 0.6029, 0.3564, 0.0367], ["Si", 0.8781, 0.1362, 0.0412], ["Ge", 0.6162, 0.8775, 0.0366], ["Si", 0.8853, 0.6334, 0.0335], ["Si", 0.0227, 0.2231, 0.0006], ["Ge", 0.2118, 0.0001, 0.0049], ["Si", 0.9811, 0.6848, 0.976], ["Ge", 0.2993, 0.4698, 0.9971], ["Si", 0.478, 0.214, 0.9902], ["Ge", 0.7204, 0.0463, 0.0049], ["Si", 0.5206, 0.7175, 0.0014], ["Ge", 0.7263, 0.5054, 0.0018], ["Ta", 0.5003, 0.8916, 0.6758], ["O", 0.8503, 0.9565, 0.8894], ["O", 0.6359, 0.0385, 0.4853], ["Ta", 0.7713, 0.8767, 0.9273], ["O", 0.0346, 0.7641, 0.4462], ["O", 0.6793, 0.7949, 0.7643], ["O", 0.3414, 0.7925, 0.6776], ["O", 0.2924, 0.2904, 0.4026], ["O", 0.8811, 0.8961, 0.7466], ["O", 0.26, 0.23, 0.4734], ["O", 0.2693, 0.7724, 0.8993], ["O", 0.5417, 0.565, 0.8297], ["O", 0.8949, 0.7644, 0.9493], ["Ta", 0.5873, 0.6354, 0.8803], ["O", 0.8, 0.9771, 0.9682], ["Ta", 0.9007, 0.6341, 0.8508], ["O", 0.2742, 0.7114, 0.4839], ["O", 0.5456, 0.8226, 0.5141], ["O", 0.7881, 0.7424, 0.6036], ["Nb", 0.0625, 0.8804, 0.6083], ["Ta", 0.345, 0.8451, 0.8544], ["O", 0.6231, 0.1635, 0.9848], ["O", 0.0701, 0.5939, 0.8319], ["O", 0.7598, 0.7596, 0.8412], ["O", 0.9303, 0.9939, 0.402], ["O", 0.4418, 0.7491, 0.9646], ["O", 0.6373, 0.6203, 0.3936], ["O", 0.9364, 0.547, 0.8939], ["O", 0.7167, 0.9496, 0.5637], ["O", 0.489, 0.5335, 0.907], ["O", 0.2651, 0.9163, 0.9648], ["O", 0.4957, 0.7749, 0.8651], ["O", 0.4613, 0.4629, 0.4184], ["Nb", 0.9588, 0.2649, 0.789], ["O", 0.9623, 0.3046, 0.8969], ["O", 0.2316, 0.6954, 0.4121], ["O", 0.0665, 0.0022, 0.4611], ["O", 0.6063, 0.3116, 0.8101], ["O", 0.9225, 0.5357, 0.5629], ["Ta", 0.7057, 0.8874, 0.518], ["O", 0.3454, 0.9715, 0.4718], ["O", 0.9721, 0.1297, 0.7617], ["O", 0.7991, 0.8723, 0.67], ["O", 0.3891, 0.0041, 0.8872], ["O", 0.0579, 0.5697, 0.7555], ["O", 0.3113, 0.4374, 0.8659], ["O", 0.2755, 0.5098, 0.7905], ["Ta", 0.0967, 0.2007, 0.8921], ["O", 0.3588, 0.8878, 0.3857], ["O", 0.1167, 0.1195, 0.986], ["Nb", 0.9172, 0.4295, 0.9338], ["O", 0.6996, 0.5251, 0.7679], ["Nb", 0.039, 0.9492, 0.7572], ["O", 0.074, 0.043, 0.9087], ["O", 0.8304, 0.6538, 0.7197], ["O", 0.087, 0.8026, 0.6513], ["O", 0.7266, 0.2046, 0.4178], ["O", 0.3706, 0.0158, 0.6761], ["Ta", 0.2059, 0.0665, 0.4843], ["O", 0.0464, 0.6105, 0.4984], ["O", 0.1812, 0.0485, 0.531], ["O", 0.1789, 0.053, 0.7801], ["O", 0.4625, 0.2709, 0.9049], ["Ta", 0.6732, 0.4728, 0.8149], ["O", 0.5192, 0.0473, 0.4115], ["O", 0.1216, 0.961, 0.7112], ["Nb", 0.7867, 0.853, 0.7983], ["O", 0.6834, 0.7303, 0.9132], ["O", 0.9462, 0.9411, 0.8122], ["Ta", 0.1465, 0.6248, 0.4546], ["O", 0.2869, 0.7342, 0.8206], ["Nb", 0.6791, 0.1623, 0.8271], ["Ta", 0.3497, 0.3533, 0.446], ["O", 0.6042, 0.9479, 0.7108], ["O", 0.8005, 0.7953, 0.4187], ["O", 0.119, 0.8054, 0.7718], ["O", 0.5927, 0.7343, 0.6869], ["O", 0.2311, 0.2108, 0.8561], ["O", 0.4891, 0.7722, 0.4398], ["O", 0.4068, 0.3504, 0.9743], ["Ta", 0.5022, 0.0886, 0.9123], ["O", 0.8297, 0.2332, 0.8237], ["O", 0.8392, 0.9339, 0.4851], ["O", 0.9602, 0.2963, 0.9673], ["O", 0.0476, 0.5277, 0.4193], ["O", 0.1246, 0.7225, 0.9717], ["O", 0.6265, 0.6265, 0.988], ["Ta", 0.9319, 0.8938, 0.4442], ["O", 0.7976, 0.7421, 0.5242], ["O", 0.2911, 0.5418, 0.9517], ["O", 0.9033, 0.3758, 0.7546], ["O", 0.2519, 0.479, 0.462], ["Nb", 0.2737, 0.0842, 0.8185], ["O", 0.6256, 0.1389, 0.8733], ["Ta", 0.3602, 0.3989, 0.9162], ["O", 0.1068, 0.3339, 0.8054], ["Nb", 0.4124, 0.8116, 0.4788], ["O", 0.7296, 0.5396, 0.8647], ["O", 0.1871, 0.9489, 0.8486], ["O", 0.1962, 0.9779, 0.6222], ["Nb", 0.7264, 0.7968, 0.7109], ["O", 0.2102, 0.3079, 0.92], ["O", 0.765, 0.4554, 0.9538], ["Nb", 0.7582, 0.8874, 0.6176], ["Ta", 0.9514, 0.6662, 0.5387], ["O", 0.8793, 0.374, 0.3927], ["O", 0.9984, 0.54, 0.9643], ["O", 0.3556, 0.2388, 0.8006], ["Nb", 0.2283, 0.9169, 0.6719], ["O", 0.1289, 0.124, 0.3841], ["O", 0.021, 0.1299, 0.8471], ["O", 0.6147, 0.9637, 0.924], ["O", 0.4241, 0.1217, 0.9574], ["Nb", 0.5993, 0.1373, 0.447], ["Ta", 0.2764, 0.7552, 0.9493], ["Ta", 0.0094, 0.9557, 0.8628], ["O", 0.5826, 0.9142, 0.6316], ["Nb", 0.2688, 0.3693, 0.8205], ["O", 0.8616, 0.4906, 0.815], ["Ta", 0.8828, 0.5595, 0.76], ["Ta", 0.1581, 0.6447, 0.7928], ["O", 0.3983, 0.9701, 0.8175], ["O", 0.9185, 0.9678, 0.6098], ["O", 0.6953, 0.0123, 0.8045], ["O", 0.0558, 0.7725, 0.5677], ["O", 0.9887, 0.7805, 0.8659], ["O", 0.5004, 0.264, 0.462], ["O", 0.8967, 0.699, 0.7927]]}, "structure_after_r2scan": {"lattice_angstrom": [[10.99, 0.0, 0.0], [0.0, 10.99, 0.0], [0.0, 0.0, 36.525]], "sites_fractional": [["Si", 0.0188, 0.0306, 0.3688], ["Si", 0.2251, 0.2192, 0.3683], ["Si", 0.978, 0.4756, 0.3818], ["Si", 0.2716, 0.7625, 0.3764], ["Si", 0.4615, 0.9754, 0.3739], ["Si", 0.7775, 0.2674, 0.379], ["Si", 0.52, 0.5207, 0.3836], ["Si", 0.7307, 0.7221, 0.3828], ["Ge", 0.1181, 0.3783, 0.34], ["Si", 0.3743, 0.12, 0.3349], ["Ge", 0.1184, 0.8635, 0.3405], ["Si", 0.3862, 0.6262, 0.3414], ["Ge", 0.6209, 0.372, 0.3448], ["Si", 0.875, 0.1366, 0.336], ["Ge", 0.6228, 0.8671, 0.344], ["Si", 0.8733, 0.6208, 0.3438], ["Si", 0.0005, 0.255, 0.2991], ["Ge", 0.2441, 0.9924, 0.2997], ["Si", 0.9928, 0.7429, 0.3021], ["Ge", 0.2541, 0.5036, 0.3025], ["Si", 0.5017, 0.251, 0.3016], ["Ge", 0.7472, 0.9985, 0.3025], ["Si", 0.5018, 0.7487, 0.3014], ["Ge", 0.7486, 0.498, 0.303], ["Si", 0.1236, 0.1264, 0.2633], ["Si", 0.3764, 0.3736, 0.2633], ["Si", 0.1236, 0.6264, 0.2633], ["Si", 0.3764, 0.8736, 0.2633], ["Si", 0.6236, 0.1264, 0.2633], ["Si", 0.8764, 0.3736, 0.2633], ["Si", 0.6236, 0.6264, 0.2633], ["Si", 0.8764, 0.8736, 0.2633], ["Si", 0.9986, 0.0014, 0.2265], ["Si", 0.2514, 0.2486, 0.2265], ["Si", 0.9986, 0.5014, 0.2265], ["Si", 0.2514, 0.7486, 0.2265], ["Si", 0.4986, 0.0014, 0.2265], ["Si", 0.7514, 0.2486, 0.2265], ["Si", 0.4986, 0.5014, 0.2265], ["Si", 0.7514, 0.7486, 0.2265], ["Ge", 0.1236, 0.3736, 0.1889], ["Si", 0.3764, 0.1264, 0.1889], ["Ge", 0.1236, 0.8736, 0.1889], ["Si", 0.3764, 0.6264, 0.1889], ["Ge", 0.6236, 0.3736, 0.1889], ["Si", 0.8764, 0.1264, 0.1889], ["Ge", 0.6236, 0.8736, 0.1889], ["Si", 0.8764, 0.6264, 0.1889], ["Si", 0.9986, 0.2486, 0.1504], ["Ge", 0.2514, 0.0014, 0.1504], ["Si", 0.9986, 0.7486, 0.1504], ["Ge", 0.2514, 0.5014, 0.1504], ["Si", 0.4986, 0.2486, 0.1504], ["Ge", 0.7514, 0.0014, 0.1504], ["Si", 0.4986, 0.7486, 0.1504], ["Ge", 0.7514, 0.5014, 0.1504], ["Si", 0.1236, 0.1264, 0.1128], ["Si", 0.3764, 0.3736, 0.1128], ["Si", 0.1236, 0.6264, 0.1128], ["Si", 0.3764, 0.8736, 0.1128], ["Si", 0.6236, 0.1264, 0.1128], ["Si", 0.8764, 0.3736, 0.1128], ["Si", 0.6236, 0.6264, 0.1128], ["Si", 0.8764, 0.8736, 0.1128], ["Si", 0.9977, 0.0009, 0.0771], ["Si", 0.2525, 0.2494, 0.076], ["Si", 0.0032, 0.5023, 0.0729], ["Si", 0.244, 0.7523, 0.0744], ["Si", 0.4965, 0.9991, 0.0759], ["Si", 0.7461, 0.257, 0.0763], ["Si", 0.5035, 0.496, 0.0772], ["Si", 0.7534, 0.7523, 0.0729], ["Ge", 0.1332, 0.3714, 0.0347], ["Si", 0.37, 0.1201, 0.0387], ["Ge", 0.0861, 0.8519, 0.0374], ["Si", 0.3806, 0.6193, 0.0409], ["Ge", 0.6019, 0.3559, 0.0362], ["Si", 0.8782, 0.1367, 0.0417], ["Ge", 0.6169, 0.877, 0.0352], ["Si", 0.8816, 0.6283, 0.0333], ["Si", 0.0204, 0.2257, 0.0012], ["Ge", 0.2085, 0.0067, 0.0079], ["Si", 0.9832, 0.6856, 0.9782], ["Ge", 0.3046, 0.4634, 0.9971], ["Si", 0.4851, 0.2114, 0.9922], ["Ge", 0.7271, 0.0444, 0.0044], ["Si", 0.5166, 0.7155, 0.0019], ["Ge", 0.723, 0.506, 0.0022], ["Ta", 0.5167, 0.8837, 0.6663], ["O", 0.8571, 0.955, 0.8875], ["O", 0.6318, 0.0246, 0.4834], ["Ta", 0.7802, 0.8781, 0.9269], ["O", 0.0432, 0.7681, 0.4442], ["O", 0.6936, 0.7911, 0.7589], ["O", 0.3584, 0.7926, 0.6662], ["O", 0.2888, 0.2741, 0.4056], ["O", 0.8967, 0.8905, 0.7423], ["O", 0.2537, 0.2166, 0.4782], ["O", 0.2652, 0.7818, 0.8985], ["O", 0.5502, 0.5674, 0.8284], ["O", 0.9005, 0.7663, 0.9502], ["Ta", 0.5926, 0.6336, 0.8797], ["O", 0.8093, 0.9826, 0.9665], ["Ta", 0.9073, 0.6325, 0.8505], ["O", 0.2768, 0.6962, 0.4836], ["O", 0.5408, 0.8099, 0.5152], ["O", 0.8322, 0.7414, 0.593], ["Nb", 0.0984, 0.9362, 0.5878], ["Ta", 0.3464, 0.8469, 0.855], ["O", 0.6303, 0.1625, 0.9845], ["O", 0.075, 0.5911, 0.8313], ["O", 0.768, 0.7536, 0.8381], ["O", 0.9355, 0.9977, 0.4046], ["O", 0.4328, 0.7508, 0.9659], ["O", 0.6312, 0.6161, 0.3956], ["O", 0.9385, 0.5567, 0.8946], ["O", 0.729, 0.94, 0.5603], ["O", 0.4944, 0.5301, 0.9057], ["O", 0.2572, 0.9302, 0.9645], ["O", 0.4944, 0.7708, 0.8646], ["O", 0.4535, 0.4549, 0.4192], ["Nb", 0.9697, 0.2451, 0.7905], ["O", 0.9707, 0.3149, 0.8945], ["O", 0.2328, 0.6851, 0.4121], ["O", 0.0679, 0.0026, 0.4668], ["O", 0.6025, 0.3096, 0.8124], ["O", 0.9467, 0.5421, 0.565], ["Ta", 0.7033, 0.8752, 0.5155], ["O", 0.3281, 0.9633, 0.4818], ["O", 0.9875, 0.1202, 0.7593], ["O", 0.8207, 0.8495, 0.6637], ["O", 0.3934, 0.9983, 0.8892], ["O", 0.0641, 0.5583, 0.7556], ["O", 0.3207, 0.4277, 0.8642], ["O", 0.2823, 0.5109, 0.7904], ["Ta", 0.1005, 0.2068, 0.8877], ["O", 0.3512, 0.8856, 0.3867], ["O", 0.1133, 0.1213, 0.9868], ["Nb", 0.9182, 0.4306, 0.9346], ["O", 0.7069, 0.5148, 0.7678], ["Nb", 0.0569, 0.9403, 0.7486], ["O", 0.0735, 0.0505, 0.9039], ["O", 0.8361, 0.6387, 0.7181], ["O", 0.1505, 0.8215, 0.6252], ["O", 0.7231, 0.1995, 0.4171], ["O", 0.3959, 0.0105, 0.664], ["Ta", 0.1946, 0.0614, 0.4932], ["O", 0.0387, 0.6152, 0.4971], ["O", 0.1579, 0.0293, 0.5428], ["O", 0.1953, 0.0375, 0.7737], ["O", 0.4747, 0.2665, 0.9066], ["Ta", 0.678, 0.4676, 0.8153], ["O", 0.5094, 0.0449, 0.4121], ["O", 0.1334, 0.9445, 0.7017], ["Nb", 0.797, 0.848, 0.7945], ["O", 0.6903, 0.7316, 0.9112], ["O", 0.9497, 0.9383, 0.8093], ["Ta", 0.1424, 0.6181, 0.4543], ["O", 0.2827, 0.7399, 0.8205], ["Nb", 0.6744, 0.1537, 0.8254], ["Ta", 0.3453, 0.3431, 0.4476], ["O", 0.6201, 0.9333, 0.7032], ["O", 0.8006, 0.7889, 0.4178], ["O", 0.1268, 0.7974, 0.7662], ["O", 0.608, 0.7193, 0.6808], ["O", 0.2383, 0.2064, 0.8518], ["O", 0.4832, 0.7833, 0.4402], ["O", 0.4104, 0.3417, 0.9743], ["Ta", 0.5073, 0.0851, 0.9139], ["O", 0.8235, 0.2269, 0.8214], ["O", 0.8401, 0.9252, 0.4846], ["O", 0.9607, 0.2958, 0.9662], ["O", 0.0397, 0.5265, 0.4195], ["O", 0.1299, 0.7166, 0.9714], ["O", 0.6214, 0.6252, 0.987], ["Ta", 0.9274, 0.8849, 0.4427], ["O", 0.7881, 0.7268, 0.5206], ["O", 0.2939, 0.5194, 0.9503], ["O", 0.9109, 0.3649, 0.759], ["O", 0.2414, 0.4663, 0.4617], ["Nb", 0.2809, 0.0816, 0.8136], ["O", 0.6293, 0.1297, 0.8719], ["Ta", 0.367, 0.3939, 0.9161], ["O", 0.1157, 0.3307, 0.8037], ["Nb", 0.4076, 0.8049, 0.4807], ["O", 0.7327, 0.5335, 0.8653], ["O", 0.1908, 0.9565, 0.8458], ["O", 0.2032, 0.0329, 0.6195], ["Nb", 0.7368, 0.7825, 0.7051], ["O", 0.2188, 0.2973, 0.9167], ["O", 0.7653, 0.456, 0.9538], ["Nb", 0.7914, 0.8799, 0.6116], ["Ta", 0.9487, 0.6731, 0.5395], ["O", 0.8759, 0.3705, 0.393], ["O", 0.9985, 0.5403, 0.9646], ["O", 0.3613, 0.2348, 0.796], ["Nb", 0.2416, 0.9203, 0.6594], ["O", 0.1278, 0.1194, 0.3839], ["O", 0.0234, 0.1378, 0.841], ["O", 0.6224, 0.9615, 0.9245], ["O", 0.4322, 0.1152, 0.9589], ["Nb", 0.597, 0.131, 0.4465], ["Ta", 0.2719, 0.774, 0.9493], ["Ta", 0.0118, 0.9555, 0.859], ["O", 0.6128, 0.8973, 0.6245], ["Nb", 0.2784, 0.3646, 0.8184], ["O", 0.8655, 0.4945, 0.8156], ["Ta", 0.8892, 0.5499, 0.7599], ["Ta", 0.1631, 0.6402, 0.7919], ["O", 0.4077, 0.9734, 0.8184], ["O", 0.9416, 0.9765, 0.6023], ["O", 0.7, 0.0027, 0.8031], ["O", 0.0573, 0.798, 0.5571], ["O", 0.9994, 0.784, 0.8631], ["O", 0.4963, 0.2543, 0.4633], ["O", 0.9064, 0.6966, 0.7893]]}, "definitions": "The barrier for holes is the channel's valence edge less the insulator's, and that for electrons is the insulator's conduction edge less the channel's. By our own rule, the glass's valence edge passes over one filled level for every 20 anions, which in oxides usually puts it 0.2 to 0.7 eV under the highest, and with nitrogen can put it further. Its conduction edge passes over up to as many empty levels that are spread over fewer than ten atoms.", "run_times": ["r²SCAN and HSE06 on the channel's crystal in our DFT code (8 atoms): 120 s on 16 vCPUs (Intel Xeon).", "melt, quench and vibrations of the glass with PET-MAD, 6 runs (98 atoms): 1,461 to 2,230 s each on 4 vCPUs (AMD EPYC).", "r²SCAN relaxation of the glass in our DFT code, 6 runs (98 atoms): 199 to 407 s each on 16 vCPUs (AMD EPYC).", "levels of the glass in our DFT code, once with HSE06 and twice with dielectric-dependent PBE0, 6 runs (98 atoms): 219 to 662 s each on 16 vCPUs (AMD EPYC, Intel Xeon).", "melt and quench of the insulator on the channel with PET-MAD, 10 runs (216 atoms): 791 to 1,218 s each on 16 vCPUs (AMD EPYC, Intel Xeon).", "r²SCAN relaxation of the stack in our DFT code, 10 runs (216 atoms): 225 to 637 s each on 16 vCPUs (AMD EPYC, Intel Xeon)."]}